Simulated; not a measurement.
{"formula": "Ni5Pt7", "space_group": "C2/m", "property": "electric field gradients and quadrupole couplings", "method": {"name": "r²SCAN", "program": "our DFT code", "known_error": "These runs use our DFT code's usual PAW data, as the ground state did."}, "notes": ["The gradients are for atoms at rest. Vzz is the tensor's principal value of largest size. A coupling is the size of eQVzz/h, for the isotope's tabulated quadrupole moment Q (Stone, IAEA, INDC(NDS)-0833, 2021). A site's number counts its element's sites in the structure's order.", "Spin–orbit coupling is left out, which can move the gradients at and beside Pt. In our tests it moved some heavy elements' by next to nothing, and Bi's in Bi₂Se₃ by over half.", "The gradients are those of the magnetic state, whose order, uneven filling of the orbitals or slight distortion can give a site a gradient or an asymmetry that the structure's symmetry forbids. Where it makes a site's atoms differ, the largest is given. An NQR line leaves out the hyperfine field of that order, which would split it.", "The remaining notes are on the crystal's structure and ground state.", "r²SCAN can give a metal moments that are too large, or that the real one lacks, and can choose the wrong order."], "caution": "Some of these results are doubtful; see the notes after them.", "values": {"sites": {"Ni1": {"Vzz_1e21_V_per_m2": 3.91, "asymmetry": 0.0, "isotope": "61Ni", "quadrupole_coupling_size_MHz": 15.3, "highest_NQR_line_MHz": 7.65}, "Ni2": {"Vzz_1e21_V_per_m2": 3.0, "asymmetry": 0.98, "isotope": "61Ni", "quadrupole_coupling_size_MHz": 11.8, "highest_NQR_line_MHz": 6.75}, "Ni3": {"Vzz_1e21_V_per_m2": -1.7, "asymmetry": 0.67, "isotope": "61Ni", "quadrupole_coupling_size_MHz": 6.67, "highest_NQR_line_MHz": 3.58}, "Pt1": {"Vzz_1e21_V_per_m2": -5.02, "asymmetry": 0.9, "Vzz_axis": "at 56° to its shortest bond (to Ni)"}, "Pt2": {"Vzz_1e21_V_per_m2": 2.69, "asymmetry": 0.28, "Vzz_axis": "at 47° to its shortest bond (to Ni)"}, "Pt3": {"Vzz_1e21_V_per_m2": 1.92, "asymmetry": 0.59, "Vzz_axis": "along b"}, "Pt4": {"Vzz_1e21_V_per_m2": 5.77, "asymmetry": 0.72, "Vzz_axis": "along b"}}}, "structure": {"cell": {"a": 11.318, "b": 3.772, "c": 8.574, "beta": 116.67}, "sites": [["Ni", "2a", 0, 0, 0], ["Ni", "4i", 0.1655, 0, 0.4959], ["Ni", "4i", 0.2501, 0, 0.2528], ["Pt", "2d", 0, 0.5, 0.5], ["Pt", "4i", 0.0849, 0, 0.7471], ["Pt", "4i", 0.3385, 0, 0.999], ["Pt", "4i", 0.4025, 0, 0.7374]], "relaxed_in": "r²SCAN", "starting_structure": "a calculated one from the Alexandria database"}, "ground_state": {"method": "r²SCAN", "program": "our DFT code", "energy_above_hull_meV_per_atom": 45, "magnetic_order": "ferromagnetic"}, "notes_on_the_results": {"notes": ["By Löwdin's projections in our DFT code, Pt1's d orbitals hold 8.98 electrons, and dxy + dx²−y² − (dxz + dyz)/2 − dz² is +0.07, with z along the axis of Vzz; Pt2's d orbitals hold 9.00 electrons, and dxy + dx²−y² − (dxz + dyz)/2 − dz² is −0.09, with z along the axis of Vzz; Pt4's d orbitals hold 9.03 electrons, and dxy + dx²−y² − (dxz + dyz)/2 − dz² is −0.04, with z along the axis of Vzz. These counts move charge from anions to cations, so they compare only between sites with like neighbours, and to about 0.03 electron. A positive imbalance makes Vzz more positive, but uneven p orbitals, which aren't counted, often outweigh it.", "The gradient at Pt1, Pt2, Pt3 and Pt4 is what is left of large parts that cancel.", "The gradient at Ni1, Ni2 and Ni3 is less sure than the known error says. In our repeats of gradients over 0.3 × 10²¹ V/m² that passed our other checks, our DFT code's and VASP's sizes differed by over a quarter at 17 of 48 sites of Ni, against 4% of the sites of most other elements.", "At Ni1, Ni2 and Ni3, a coarser mesh of k-points may change the gradient by up to a quarter, or by 0.04 × 10²¹ V/m² where it is small.", "We haven't compared a gradient at Pt1, Pt2, Pt3 and Pt4 with measurement, so the known error doesn't cover it.", "Where the asymmetry is near 1, Vzz's sign and axis say little."]}, "run_times": {"this_property": ["Our DFT code, r²SCAN single point with electric field gradients, 3 runs (12 atoms, 1,152 k-points, spin-polarised): 2.3 to 4.4 min each on 16 vCPUs (Intel Xeon), summing to 11 min.", "Our DFT code, r²SCAN search for the lowest filling of the orbitals with electric field gradients (12 atoms, 1,152 k-points, spin-polarised): 7.8 min on 16 vCPUs (Intel Xeon).", "Our DFT code, r²SCAN single point with electric field gradients on a coarser k-mesh as a check (12 atoms, 525 k-points, spin-polarised): 79 s on 16 vCPUs (Intel Xeon).", "Our DFT code, r²SCAN single point (12 atoms, 525 k-points, spin-polarised): 2.9 min on 16 vCPUs (Intel Xeon).", "Together these used 6.1 vCPU-hours."]}}